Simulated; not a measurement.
{"formula": "NaBa3TaO6", "space_group": "R-3c", "property": "point defect", "of": {"defect": "Mg on Na's site"}, "method": {"name": "HSE06 supercell at one k-point, with the atoms held where r²SCAN left them after a search in PBEsol, and corrected for its size", "program": "VASP 6.6.1, with our DFT code for the band gap and the permittivities, and pydefect 0.10.1 for the correction"}, "notes": ["Charges from +1 to −1 were calculated, in a supercell of 66 atoms whose images lie 10.3 Å apart. There, at one mean-value k-point, away from Γ, VASP relaxed ten defect structures with PBEsol, and then, with r²SCAN, the best at each charge that the defect held. A relaxation stops, often at its first step in the second functional, once it is predicted to gain under 4 meV more in the first or 8 meV in the second, and that gain is counted. One that runs out of steps may have up to 50 meV left. The size correction (after Kumagai and Oba) uses a static permittivity of 15 to 22 by axis.", "Only the nearest neighbours are listed, so longer bonds may be left out.", "In such a compound of Ta, HSE06's gap may be too wide as well as too narrow, and the levels' depths err with it.", "The remaining notes are on the crystal's structure and ground state.", "In a wide-gap oxide of Ti, V, Nb, Ta, Mo or W, the gap in r²SCAN is typically 0 to 15% below the measured edge of absorption, by our tests."], "caution": "Some of these results are doubtful; see the notes after them.", "structure": {"cell": {"a": 10.296, "c": 11.936}, "sites": [["Na", "6a", 0, 0, 0.25], ["Ba", "18e", 0.3513, 0, 0.25], ["Ta", "6b", 0, 0, 0], ["O", "36f", 0.0202, 0.1683, 0.4021]], "relaxed_in": "r²SCAN", "starting_structure": "a calculated one from the Materials Project"}, "values": {"host_band_gap_eV": 4.92, "stable_charges": [1, 0], "further_charges_may_be_stable": true, "transition_levels": [{"charges": "+1/0", "above_valence_band_eV": null, "below_conduction_band_eV": null}]}, "ground_state": {"method": "r²SCAN", "program": "our DFT code", "energy_above_hull_meV_per_atom": 0, "magnetic_order": "none"}, "notes_on_the_results": {"notes": ["VASP then ran HSE06 on two of the defect's structures and on the perfect cell, with the atoms held. Those are the states that were stable in r²SCAN or might become so, and the hybrid hasn't tested any other charge. The valence-band top is the perfect cell's highest level, moved by r²SCAN's step from its k-point to the true top, and the gap of 4.9 eV is HSE06's by our DFT code. These values leave out spin–orbit coupling, which hardly changes the ground state's gap.", "As the Fermi level rises through the gap, the defect's charge goes from +1 to 0. (+1/0) isn't settled: at a charge of 0, the study in r²SCAN, with self-interaction taken out, traps its electron, and the hybrid binds it less than that study does, and by under 0.6 eV if at all, on a structure from that study. It isn't known whether the defect can turn negative.", "Counting from the valence-band top, the study from r²SCAN's energies, in the same gap, has (+1/0) at 4.57 eV. That study's energy at a charge of 0 isn't plain r²SCAN's, whose self-interaction tends to spread a carrier. The trapped electron's energy is taken from its orbital, as calculated in the same structure without that carrier.", "At a charge of +1, it has 6 O at 2.25 Å, where Na had 6 O at 2.45 Å.", "With self-interaction taken out, the study in r²SCAN traps an electron 0.35 eV from the conduction-band bottom, at a charge of 0. Methods can differ by half an eV or more on such a carrier, even on one structure.", "At a charge of −1 the extra electrons spread widely from each of the search's usual starting structures that settled in PBEsol, whose conduction band lies too low. So four distorted starting structures were relaxed again at a k-point where that band lies 0.30 eV higher. None gave a settled structure with those electrons localised in the gap. A DX centre isn't ruled out.", "These further numbers aren't settled. A state at a charge of 0 isn't counted, since a carrier is bound less than in r²SCAN with its self-interaction taken out. If it is counted, then by HSE06's own states, at +1 and 0, (+1/0) lies 0.03 eV below the conduction-band bottom.", "No starting structure put a second electron into the first one's distortion, so a state with two may lie lower than any here, which would deepen its level or add one."], "on_the_method": {"known_error": "Twenty donors' levels were 0.13 eV from measured ones on average, but the eight deeper than 0.1 eV were 0.3 off and the worst 1.2."}}, "run_times": {"this_property": ["Our DFT code, r²SCAN single point (22 atoms, 32 k-points): 14 s on 4 vCPUs (Intel Xeon).", "Our DFT code, HSE06 single point with band energies (22 atoms, 3×3×3 k-mesh, bands at 1 k-point): 92 s on 16 vCPUs (Intel Xeon).", "Our DFT code, r²SCAN single point with band energies (22 atoms, 54 k-points, bands at 4 k-points): 16 s on 4 vCPUs (Intel Xeon).", "Our DFT code, r²SCAN DFPT Γ-point phonons, permittivity and Born charges with their ground state (22 atoms, 32 k-points, further k-points of its own for the field's response): 48 s on 16 vCPUs (AMD EPYC).", "pydefect, finite-size charge corrections, 13 runs: 2 to 4 s each on 4 vCPUs, summing to 42 s.", "Its runs, timed or not, include those on the perfect crystal, and the semilocal search for the defect's structures."]}}